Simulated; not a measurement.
{"formula": "C16H10F4I2N6O2", "space_group": "P-1", "property": "effective masses", "method": {"name": "r²SCAN+rVV10 without spin–orbit coupling or phonons, as the bare bands' conductivity masses, averaged over each edge's carriers at 300 K", "program": "The DFT code and BoltzTraP2 26.3.1"}, "notes": ["A carrier's mass is the harmonic mean over directions.", "The distance to the next band is the least at one k-point, among the states within 0.1 eV of the edge.", "Spin–orbit coupling on its heavy atoms can change the masses markedly.", "Values are capped at 50 mₑ. A heavier mass is only rough, and the interpolation's noise can make it far too light.", "Coordinates of k are in the reciprocal axes of the conventional cell.", "The remaining notes are on the crystal's structure and ground state.", "In a crystal of molecules, the gap in r²SCAN+rVV10 was typically 35 to 45% narrower than by G₀W₀ in our tests."], "caution": "The crystal's structure or ground state is in some doubt; see the notes after the results.", "values": {"electron_mass_mₑ": 5.2, "electron_masses_by_direction_mₑ": {"along a": 2.0, "normal to the ac plane": 16, "at 2° from c": 42}, "electron_density_of_states_mass_mₑ": 4.8, "effective_density_of_conduction_states_at_300_K_per_cm3": 2.6e+20, "conduction_bottom_at": "zone-boundary point k = (0, 0.5, 0.5)", "distance_to_the_next_conduction_band_eV": 0.07, "hole_mass_mₑ": 4.0, "hole_masses_by_direction_mₑ": {"at 4° from a": 1.6, "at 6° from the normal to the ac plane": 7.2, "normal to the ab plane": "over 50"}, "hole_density_of_states_mass_mₑ": 4.4, "effective_density_of_valence_states_at_300_K_per_cm3": 2.3e+20, "valence_top_at": "zone-boundary point k = (0.5, 0.5, 0.5)", "distance_to_the_next_valence_band_eV": 0.18}, "structure": {"cell": {"a": 5.17, "b": 5.736, "c": 15.896, "alpha": 85.12, "beta": 91.2, "gamma": 77.69}, "sites": [["C", "2i", 0.0008, 0.4564, 0.4166], ["C", "2i", 0.0514, 0.8594, 0.8723], ["C", "2i", 0.1544, 0.0357, 0.8275], ["C", "2i", 0.1346, 0.6652, 0.5267], ["C", "2i", 0.138, 0.6233, 0.442], ["C", "2i", 0.1793, 0.0726, 0.0727], ["C", "2i", 0.3574, 0.57, 0.8193], ["C", "2i", 0.4603, 0.746, 0.7742], ["H", "2i", 0.0693, 0.2236, 0.8325], ["H", "2i", 0.1879, 0.4234, 0.0486], ["H", "2i", 0.4328, 0.2218, -0.0009], ["H", "2i", 0.4446, 0.3818, 0.8161], ["H", "2i", 0.3726, 0.303, 0.2656], ["O", "2i", 0.2699, 0.8584, 0.0628], ["N", "2i", 0.1512, 0.6261, 0.8676], ["N", "2i", 0.2746, 0.254, 0.0375], ["N", "2i", 0.359, 0.9783, 0.7777], ["I", "2i", 0.3476, 0.796, 0.3552], ["F", "2i", -0.0096, 0.4139, 0.3352], ["F", "2i", 0.2665, 0.8204, 0.5556]], "relaxed_in": "r²SCAN+rVV10", "starting_structure": "a measured one from the Crystallography Open Database"}, "ground_state": {"method": "r²SCAN+rVV10", "program": "dft", "energy_above_hull_meV_per_atom": 314, "magnetic_order": "none"}, "notes_on_the_results": {"notes": ["Holes, whose edge lies at the zone-boundary point k = (0.5, 0.5, 0.5): 1.65 mₑ at 4° from a, 7.15 at 6° from the normal to the ac plane and over 240 normal to the ab plane, with a harmonic mean of 4.00. Their density-of-states mass, with all bands and valleys, is 4.37 mₑ. At the edge's own wavevector, the next band lies 0.49 eV lower. Among the states within 0.1 eV of the edge, that vertical distance falls to about 0.18 eV.", "The remaining notes are on the crystal's structure and ground state.", "Its volume ends 8% smaller and its cell's a ends 8% shorter than in the measured structure from which it began. The calculation leaves out thermal and zero-point expansion."], "on_the_method": {"known_error": "We have no test on crystals of molecules or on bands as narrow as its electrons' and holes', whose masses depend strongly on the functional, and whose real carriers often hop as small polarons."}}, "run_times": {"this_property": ["r²SCAN+rVV10 single point with band energies, 5 runs (40 atoms, 24 k-points): from 17 s (bands at 43 k-points) to 52 s (bands at 298 k-points) on 16 vCPUs (Intel Xeon), summing to 3.2 min.", "BoltzTraP2, band interpolation and Boltzmann transport (40 atoms, 6 bands, 369 irreducible k-points): 5 s on 4 vCPUs (Intel Xeon).", "Together these used 51 vCPU-minutes."]}}